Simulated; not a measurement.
{"formula": "Pr2SbO5F", "space_group": "P2_1/c", "property": "orbital make-up of the electronic states", "method": {"name": "r²SCAN, with Löwdin's projections of the states", "program": "our DFT code", "known_error": "In our tests on 61 crystals, our DFT code and VASP agreed within 0.05 eV on a centre and 1 point on a share nine times in ten, but another choice of orbitals often changes a share by 10 to 60% of itself, and typically moves a centre by 0.1 eV, or by 0.3 for an early metal's d and 0.7 for a metal's p."}, "notes": ["Our DFT code projects the states on free atoms' orbitals, made orthogonal by Löwdin's method, and our own script averages over energy, so counts and shares are approximate.", "A shell's centre is the mean energy of the middle 80% of its filled states, over all its element's atoms, and its marks are the means around their 10% and 90% points. Its count includes its share of the bonds, so a formally empty shell has one too.", "What a shell has below the lowest energy that is counted, as in the 2s bands of N, O and F, is left out, so its count can be short.", "Energies are from the valence-band top, and states are counted down to −12 eV, or −17 for Sb 5s. A shell may have gaps between its marks, so its centre is a mean and needn't be a level. Weight in a distant band can pull a mark far out, and the centre too.", "The shares of the highest filled and the lowest empty state are means over any states that are degenerate with them. Those within 0.3 eV can differ, since a flatter band nearby can outweigh that state.", "The rest of the states lies in shells that aren't named, such as most elements' outer s, or in no orbital, as between the atoms. At the lowest empty state it is so large that the named shells are a poor description. Most metals' empty p shells aren't projected on, so their neighbours' counts and shares take in part of that weight.", "The d shell of Pr is wide enough to take in part of the neighbours' states, so its weight in the filled states can be too high.", "These states are calculated without spin–orbit coupling, which would split Sb 5p.", "The remaining notes are on the crystal's structure and ground state.", "Pr is calculated as trivalent, with its 4f electrons held in the core, so their moment and levels are left out. Its PAW file is pslibrary's, regenerated with an added f projector that was set by agreement with VASP.", "Pr's filled 4f level can really lie above the anions' bands, and narrow the gap greatly.", "The gap in r²SCAN is usually too narrow, unless a real 4f level lies inside it.", "The ground state's values with spin–orbit coupling are our DFT code's without it, plus the changes that VASP finds in r²SCAN, since our DFT code can't add it with our PAW files that hold 4f electrons in the core."], "values": {"filled_shells": {"Pr 5d": {"electrons_per_atom": 1.1, "centre_eV": -2.58, "lower_mark_eV": -4.6, "upper_mark_eV": -0.8}, "Sb 5s": {"electrons_per_atom": 0.7, "centre_eV": -7.36, "lower_mark_eV": -10.7, "upper_mark_eV": -6.3}, "Sb 5p": {"electrons_per_atom": 1.1, "centre_eV": -4.11, "lower_mark_eV": -5.0, "upper_mark_eV": -2.7}, "O 2p": {"electrons_per_atom": 5.0, "centre_eV": -1.78, "lower_mark_eV": -4.6, "upper_mark_eV": -0.4}, "F 2p": {"electrons_per_atom": 5.5, "centre_eV": -3.69, "lower_mark_eV": -4.3, "upper_mark_eV": -2.2}}, "shares_within_0.3_eV_of_the_valence_band_top_percent": {"O 2p": 94, "Pr 5d": 3, "F 2p": 1, "the rest": 2}, "shares_within_0.3_eV_of_the_conduction_band_bottom_percent": {"Sb 5s": 29, "O 2p": 28, "Pr 5d": 13, "Sb 5p": 1, "the rest": 29}, "shares_of_the_highest_filled_state_percent": {"O 2p": 95, "F 2p": 1, "Pr 5d": 1, "the rest": 2}, "shares_of_the_lowest_empty_state_percent": {"Sb 5s": 27, "O 2p": 26, "Pr 5d": 4, "the rest": 42}}, "structure": {"cell": {"a": 7.041, "b": 6.637, "c": 11.98, "beta": 122.08}, "sites": [["Pr", "4e", 0.0302, 0.2194, 0.4116], ["Pr", "4e", 0.4106, 0.0909, 0.2856], ["Sb", "4e", 0.2891, 0.6465, 0.4278], ["O", "4e", 0.0126, 0.0688, 0.2129], ["O", "4e", 0.2295, 0.5479, 0.5622], ["O", "4e", 0.2719, 0.5809, 0.9793], ["O", "4e", 0.35, 0.7341, 0.292], ["O", "4e", 0.3772, 0.1504, 0.9264], ["F", "4e", 0.2206, 0.1163, 0.6441]], "relaxed_in": "r²SCAN", "starting_structure": "a calculated one from the Materials Project"}, "ground_state": {"method": "r²SCAN", "program": "our DFT code", "energy_above_hull_meV_per_atom": 0, "magnetic_order_without_4f_moments": "none"}, "notes_on_the_results": {"notes": ["The remaining notes are on the crystal's structure and ground state.", "The crystal's relaxation began in space group P2_1 with 36 atoms in the primitive cell, and ended within 0.03 Å of the higher symmetry of space group P2_1/c."]}, "run_times": {"this_property": ["Our DFT code, r²SCAN single point with density of states (36 atoms, 48 k-points, 432-point k-mesh for the density of states): 4.8 min on 16 vCPUs (AMD EPYC)."]}}